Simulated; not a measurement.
{"formula": "Eu9MgB20O41S2", "space_group": "P6_3/m", "property": "a calculation that gave no result", "of": "relaxed structure and ground state", "method": {"name": "rev-vdW-DF2", "program": "VASP 6.6.1", "in_general": "The crystal is relaxed with density functional theory in VASP, a plane-wave PAW code, using rev-vdW-DF2, a nonlocal van der Waals functional, with spin. DFT starts from a learned potential's guess (PET-MAD or PET-OMat) where that lies near the starting structure, and from the starting structure too where the guess goes far. A few collinear magnetic orders are tried wherever a moment survives, and the relaxation keeps the starting symmetry unless such an order lowers it. All this is at 0 K, for perfectly ordered crystals, without zero-point energy, spin–orbit coupling or a Hubbard U. VASP gives the energies, forces and stresses, and our own optimiser moves the atoms and the cell, with the stress corrected for the finite cutoff."}, "notes": ["Its times may leave out other runs that it had begun."], "structure": {"relaxed_in": null, "starting_structure": "a measured one from the Crystallography Open Database", "before_relaxation": {"space_group": "P6_3/m", "cell": {"a": 8.271, "c": 24.919}, "sites": [["Eu", "6h", 0.0898, 0.3155, 0.25], ["Eu", "12i", 0.1081, 0.7729, 0.6038], ["Mg", "2b", 0, 0, 0], ["B", "4f", "1/3", "2/3", 0.5313], ["B", "12i", 0.1357, 0.5019, 0.6999], ["B", "12i", 0.1386, 0.7328, 0.0377], ["B", "12i", 0.1447, 0.628, 0.1318], ["O", "4f", "1/3", "2/3", 0.5886], ["O", "6h", 0.4254, 0.3911, 0.25], ["O", "12i", 0.0259, 0.3968, 0.6538], ["O", "12i", 0.0858, 0.8592, 0.0527], ["O", "12i", 0.1127, 0.5926, 0.0728], ["O", "12i", 0.1796, 0.6971, 0.6939], ["O", "12i", 0.1845, 0.4806, 0.1484], ["O", "12i", 0.2042, 0.734, 0.5132], ["S", "4e", 0, 0, 0.1711]]}}, "notes_on_the_results": {"notes": ["It was stopped before it finished."]}, "run_times": {"this_calculation": ["The learned potential PET-OMat, first guess at the structure, which DFT may not use (146 atoms): 31 s on 4 vCPUs (AMD EPYC).", "VASP, rev-vdW-DF2 single point (146 atoms, 9 k-points, spin-polarised, light settings): 1.8 h on 32 vCPUs (AMD EPYC).", "The learned potential PET-OMat, finite-difference Hessian to precondition DFT's relaxation (146 atoms): 29 s on 4 vCPUs (Intel Xeon).", "VASP, rev-vdW-DF2 relaxation, unfinished (146 atoms, 32 k-points, spin-polarised): 5.0 h on 32 vCPUs (Intel Xeon).", "VASP, rev-vdW-DF2 single point, unfinished (146 atoms, 9 k-points, spin-polarised, light settings): 10 h on 32 vCPUs (AMD EPYC).", "Together these used 537 vCPU-hours."]}}